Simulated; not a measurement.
{"fragment": "SiClI3", "formula": "SiClI3", "face": "TiSi(210)", "about": "Part of a network of reactions for the thermal atomic layer deposition of TiSi on itself. The slab was cut from the crystal at rev-vdW-DF2's lattice (a = 6.520, b = 3.632, c = 4.994 Å), and is 8.2 Å thick, with its lowest 56% of atoms held and Si outermost. In rev-vdW-DF2 it had the lowest surface energy of 38 endings of 9 low-index faces that aren't polar, each in its smallest cell, at chemical potentials midway between those of the film's equilibria with its two neighbouring solids. In rev-vdW-DF2's tests of this slab with Cl, CO and an adatom, a finer k-mesh than the energies' moved an energy of adsorption by up to 0.005 eV (0.3%), a wider cell (where the site was the same) by 0.006 eV (0.4%), and more held layers by 0.03 eV (1.6%), where the percentages are of those energies' mean size.", "method": "Plane-wave PAW DFT. rev-vdW-DF2 made the structures and vibrations, from starts that learned potentials proposed, and r²SCAN+rVV10, optB88-vdW and RPBE are single points on those structures. optB88-vdW is close kin to rev-vdW-DF2, so their agreement shows little, and RPBE has no dispersion, so it binds large fragments too weakly. A star marks what is adsorbed. Each fragment is alone in its cell on a clean face, where a film that grows is crowded and rough. Energies are electronic, with no zero-point energy unless they say so. The slab is Ti32Si32, with its lowest 36 atoms held, in a cell of 0.97 nm² by 27.5 Å, with a dipole correction. Its k-mesh is 2×2 shifted for structures and 3×3 shifted for energies, which are extrapolated from a Gaussian smearing of 0.2 eV. Each energy had a search for lower electronic states. rev-vdW-DF2's also tested for a magnet, and the other methods have spin only where it found one. Free molecules and solids were relaxed in rev-vdW-DF2 too, in cells and meshes of their own, and each method has one cutoff for them and the slab. Atoms count as bonded within 1.22 times the sum of their covalent radii plus 0.1 Å, and hollows of different stacking aren't told apart. Wavenumbers are with the slab held still, so by the reduced mass the stretch of a bond to one of its atoms is too low, by up to about half where that atom is much the lighter.", "search": "The learned potential PET-MAD relaxed 112 starts, which were made by bringing the free molecule down onto the face, and as that could put its centre on the slab, 72 more that were docked. It then tried 96 changes to the lowest. Another learned potential relaxed 144 more starts. DFT relaxed 5 of the proposed structures.", "known_errors": ["Against 9 binding energies of H, O and small molecules on Ru, Rh and Ir, derived from measurements, the mean absolute error was 0.33 eV (29% of the mean size) in rev-vdW-DF2, 0.49 (43%) in r²SCAN+rVV10, 0.33 (29%) in optB88-vdW and 0.29 (25%) in RPBE. In rev-vdW-DF2, all of them were too strong. RPBE's error is mostly that of NH₃ and two alkanes, which it binds too weakly or not at all. In rev-vdW-DF2, 7 differences between them of over 0.2 eV (0.61 on average) were 25% off, and 100% had the right sign. So rev-vdW-DF2 missed our pass mark (0.2 eV and 25%, with differences under 50% off and 85% right in sign). Trends between faces are barely tested. No measured case had a halogen, a precursor or a large ligand, or was on Mo or a compound.", "A random 75 early fragments were searched again, about three times as hard and from another seed. In rev-vdW-DF2 that found a state over 0.1 eV lower (3% of a mean formation energy) in 6 of them, by at most 0.8 eV. The larger ones among them had had about 50 to 65 starts on PET-MAD, where later ones have 112."], "first_starts_that_became_something_else_on_PET-MAD": {"SiClI2* + I*": 51, "SiClI* + 2 I*": 3}, "adsorption_energy_eV": {"reaction": "SiClI3(g) → SiClI3*", "rev-vdW-DF2": -2.34, "r²SCAN+rVV10": -2.14, "optB88-vdW": -2.46, "RPBE": -0.81, "range": "1.65 eV, 85% of their mean size (0.32 eV without RPBE)", "signs": "agree"}, "formation_energy_eV": {"reaction": "HCl(g) + SiH4(g) + 3 HI(g) → SiClI3* + 4 H2(g)", "rev-vdW-DF2": -5.09, "r²SCAN+rVV10": -5.0, "optB88-vdW": -5.29, "RPBE": -3.21, "range": "2.08 eV, 45% of their mean size (0.29 eV without RPBE)", "signs": "agree"}, "desorption": {"about": "Whole, by detailed balance with an ideal gas, assuming that every collision sticks with no barrier, on 15 sites a nm². It may react sooner. The adsorbate's atoms vibrate harmonically on a rigid slab, with imaginary modes and those under 50 cm⁻¹ raised to that, which understates the entropy of what is loosely bound.", "°C": [200, 300, 400], "rev-vdW-DF2_zero_point_change_on_adsorbing_eV": -0.02, "free_energy_of_adsorption_at_10_Pa_eV": {"rev-vdW-DF2": [-1.04, -0.78, -0.53], "r²SCAN+rVV10": [-0.85, -0.59, -0.34], "optB88-vdW": [-1.16, -0.9, -0.65], "RPBE": [0.49, 0.74, 1.0]}, "log10_rate_constant_per_s": {"rev-vdW-DF2": [-7.5, -3.4, -0.5], "r²SCAN+rVV10": [-5.5, -1.7, 1.0], "optB88-vdW": [-8.8, -4.4, -1.4], "RPBE": [8.8, 10.1, 11.0], "range": [17.6, 14.5, 12.4], "range_without_RPBE": [3.3, 2.7, 2.4]}}, "in_rev-vdW-DF2": {"bonded": "Si to 1 Si; I to 1 Ti (×3)", "bonds_to_the_slab_Å": {"Si2–Si(s)": [2.68], "I3–Ti(s)": [2.8], "I4–Ti(s)": [2.73], "I5–Ti(s)": [2.8]}, "own_bonds_Å": {"Cl1–Si2": 2.12, "Si2–I3": 2.75, "Si2–I4": 2.97, "Si2–I5": 2.84}, "bader_charge_e": -0.87, "bader_charges_e": {"Cl1": -0.71, "Si2": 1.05, "I3": -0.4, "I4": -0.41, "I5": -0.4}, "work_function_eV": {"clean": 4.59, "with_it": 5.28}, "d_band_centre_of_the_bonded_atoms_when_clean_eV": 0.99, "largest_move_of_a_slab_atom_Å": 0.18, "wavenumbers_cm-1": "21 28 31 39 48 66 79 87 100 101 106 129 184 203 446", "poses_and_their_eV_above_it_on_the_structures_mesh": [["Si to 1 Si; I to 1 Ti (×3)", 0.0], ["Si to 1 Si; I to 1 Ti (×2); I to 1 Si and 2 Ti", 0.09], ["Cl to 1 Ti; Si to 1 Si; I to 1 Ti; I to 1 Si and 2 Ti", 0.11], ["Cl to 1 Ti; Si to 1 Si; I to 1 Ti (×2)", 0.4]], "structure_Å": "Cl1 0.00 0.00 4.74; Si2 0.13 -0.07 2.62; I3 2.75 -0.91 2.53; I4 -2.37 -1.68 2.46; I5 0.44 2.75 2.44; Si(s) 0.07 -0.80 0.04; Ti(s) 2.74 -0.80 -0.27; Ti(s) -2.23 -1.90 -0.26; Ti(s) 0.43 3.60 -0.24"}, "doubts": ["Some of these results are doubtful; see the notes after them."], "notes_on_the_results": {"doubts": ["In DFT 1 of its 5 starts didn't stay whole, and the lowest of those became SiClI2* + I*, so this minimum may be a high and short-lived one, whose energy is no guide to how strongly the face binds it."]}, "run_times": ["a search for a fragment's poses with the learned potential PET-MAD (69 atoms): 938 s on 16 vCPUs (Intel Xeon).", "relaxations with a learned potential, and not DFT (69 atoms): 21 s on one shared H100.", "rev-vdW-DF2 relaxation of a slab, 6 runs (64 to 69 atoms): 52 to 98 s each on 16 vCPUs (AMD EPYC, Intel Xeon).", "rev-vdW-DF2 single point on a slab, with a search for lower electronic states, 4 runs (64 to 69 atoms): 33 to 312 s each on 16 vCPUs (AMD EPYC, Intel Xeon).", "r²SCAN+rVV10 single point on a slab, with a search for lower electronic states, 2 runs (64 to 69 atoms): 89 to 100 s each on 16 vCPUs (AMD EPYC).", "optB88-vdW single point on a slab, with a search for lower electronic states, 2 runs (64 to 69 atoms): 34 to 43 s each on 16 vCPUs (AMD EPYC, Intel Xeon).", "RPBE single point on a slab, with a search for lower electronic states, 2 runs (64 to 69 atoms): 33 to 38 s each on 16 vCPUs (AMD EPYC).", "rev-vdW-DF2 force constants of an adsorbate by finite differences in the DFT code (69 atoms): 791 s on 16 vCPUs (Intel Xeon)."]}